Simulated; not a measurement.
{"what": "The passage of one N₂ molecule from the gas through hexagonal bilayer SiO₂ with no defect.", "series": ["Gases through hexagonal bilayer SiO₂ with no defect (the gas changes)", "N₂ through openings in hexagonal bilayer SiO₂ (the opening changes)", "N₂ through sheets with no defect (the sheet changes)"], "method": "Plane-wave PAW DFT in VASP 6.6.1, with Gaussian smearing of 0.01 eV, and a correction of the energy for the cell's dipole. Structures, and every value that names no other method, are from r²SCAN+rVV10 on Γ alone, at its own lattice constant. Structures, paths and vibrations are on quicker settings (450 eV, coarser grids and softer datasets), and the values under energies are single points at 500 eV. At each minimum and top the next lower total moment was tried too. So was the next higher, if the free guest and the empty sheet have that much, if moments were opposed, or if the gap for turning a spin was under 1.2 eV. Where a low-lying state had two or more unpaired electrons on separate atoms, one start with those opposed was tried as well. The values of HSE06+D3(BJ), rev-vdW-DF2, RPBE+D3(0) are single points at those structures, from r²SCAN+rVV10's lowest spin state and any of another total within 0.4 eV, and not their own minima or saddles. D3 is added by the library dftd3, with no three-body term. The periodic cell is neutral, with one guest, and the sheet free-standing, with no substrate or field. Spin is collinear, with no spin–orbit coupling. Energies are static, with no zero-point or thermal terms, except where they say so.", "search": "The learned potential PET-MAD-S 1.6 proposed the structures. It relaxed the gas from 36 random places and turns within the sheet, each at a fixed height and within 2.8 Å of the cell's middle, and from ten above it. From 3 of the lowest of those in which the gas and the sheet stayed whole, it pulled the gas out to both sides, which gave 3 whole ways through. r²SCAN+rVV10 followed the lowest from end to end, by our own optimiser: each image was relaxed across the path, with a spring to its proposed place, and the saddles of any highest humps were then converged with no spring. A saddle's order was tested only in the gas's own vibrations. Minima were relaxed in r²SCAN+rVV10 with every atom free and the cell fixed. No way was tried on which the gas comes out in pieces or changes atoms with the sheet, and reactions weren't searched for, so a lower route or minimum may exist.", "lab_check": "This kind missed four of its five marks against measurements, in r²SCAN+rVV10, one of them only for want of two rates. The barriers out of bilayer silica's cage for Ar, Kr and Xe are 1% under, 11% over and 22% over those that we infer from release temperatures on Ru (Zhong et al., Adv. Funct. Mater. 29, 1806583), so their rise from Ar to Xe is 57% too steep. Ten wells on graphene are 19% deeper in all than values scaled from graphite's, and neon's twice as deep. Three wells' heights are within 4%. Of twelve measured limits on rates through perfect sheets, ten are met, and for two we have no rate. We found no measured barrier for a known vacancy, boundary or hole, so those are unchecked.", "known_errors": "The search can miss a lower path or minimum. Eight random cases were searched again, harder and from another seed: seven gave the same within 2 meV, and one a top 16% higher. In cells 1.8 times as large, three cases on graphene and h-BN had tops and wells within 7%. The other functionals are at the main one's lattice constant, so part of their spread is strain. In graphene and h-BN, RPBE gains about 0.8 eV for each Å by which the sheet's bonds lengthen in all, which can be most of a low barrier, and rev-vdW-DF2 a third of that. On the chalcogenides that turns the relaxations' noise into up to 0.01 eV, or all of helium's well. ", "definitions": "Energies count from the free, relaxed gas and the empty sheet, unless they say otherwise. The path runs from above the sheet to below it. A height is that of the gas's centre of mass over the sheet's middle plane, as that lies about the opening. A well is a minimum in which the gas is whole, and none of its atoms lies within 1.2 times their covalent radii's sum of one of the sheet's. A minimum that fails that test counts as bonded, but for a noble gas's. The energy that is simply called the well's is that of the lowest before the path's first hump, or where the faces are alike, of any deeper one after its last, whose mirror image would come first. One within the opening is any between the first and last humps, and can lie outside the sheet. The contacts are the shortest, and the tightest for the atoms' covalent radii, and needn't be whole shells. An element's widening is the mean move, away from the gas and within the sheet's plane, of its atom that is nearest to the gas and any up to 0.3 Å further. A tilt is the angle of the molecule's axis from the upward normal.", "empty_sheet": {"cell": "Si28O56", "lattice_constant_A": 5.261, "faces_are_alike": true, "widest_straight_channel_radius_to_the_nuclei_A": 2.61, "cell_moment_muB": 0, "gap_between_the_cells_levels_at_Γ_eV": {"r²SCAN+rVV10": 6.09, "HSE06+D3(BJ)": 7.34}}, "free_gas": {"bonds_A": ["N–N 1.098"], "moment_muB": 0}, "energies": {"top_over_the_free_gas_eV": {"r²SCAN+rVV10": 0.68, "HSE06+D3(BJ)": 0.83, "rev-vdW-DF2": 0.8, "RPBE+D3(0)": 0.94}, "well_over_the_free_gas_eV": {"r²SCAN+rVV10": -0.113, "HSE06+D3(BJ)": -0.118, "rev-vdW-DF2": -0.107, "RPBE+D3(0)": -0.115}, "well_within_the_opening_over_the_free_gas_eV": {"r²SCAN+rVV10": -0.007, "HSE06+D3(BJ)": 0.166, "rev-vdW-DF2": 0.124, "RPBE+D3(0)": 0.217}, "top_over_the_well_eV": {"r²SCAN+rVV10": 0.8, "HSE06+D3(BJ)": 0.95, "rev-vdW-DF2": 0.9, "RPBE+D3(0)": 1.06}, "top_over_the_well_within_the_opening_eV": {"r²SCAN+rVV10": 0.69, "HSE06+D3(BJ)": 0.67, "rev-vdW-DF2": 0.67, "RPBE+D3(0)": 0.73}}, "agreement": {"top_over_the_free_gas": "The 4 functionals span 0.26 eV (38% of r²SCAN+rVV10's value), and agree on the sign.", "well_over_the_free_gas": "The 4 functionals span 0.011 eV (10% of r²SCAN+rVV10's value), and agree on the sign."}, "the_gas's_vibrations_per_cm": {"about": "Harmonic, with the sheet held still, and negative where imaginary. Those under about 100 are within the noise.", "free": [2467], "at_the_top": [207, 209, 255, 258, 2455], "along_the_path": -113}, "what_zero_point_energy_would_add_to_the_top_eV": 0.057, "rates": {"about": "Passages a second through one opening, from the gas at 1 bar, by harmonic transition-state theory with no tunnelling: the prefactor times exp(−top/kT). The prefactor has the ideal gas's free energy, and its vibrations and zero-point energy, free and at the top, with the sheet held still and soft or imaginary modes taken as at least 50 cm⁻¹. It counts one saddle, however many alike there are, and assumes that the opening is empty, so it's rough, by a factor of ten or more. A method whose rate would exceed that at which the gas arrives at the channel is left out.", "at_25_C": {"the_gas's_entropy_J_per_mol_K": 192, "log10_of_arrivals_per_s": 8.8, "log10_of_the_prefactor_per_s": 4.0, "log10_of_the_rate_per_s": {"r²SCAN+rVV10": -7.5, "HSE06+D3(BJ)": -10.0, "rev-vdW-DF2": -9.5, "RPBE+D3(0)": -11.9}, "spread_in_decades": 4.4}, "at_400_C": {"the_gas's_entropy_J_per_mol_K": 216, "log10_of_arrivals_per_s": 8.6, "log10_of_the_prefactor_per_s": 4.6, "log10_of_the_rate_per_s": {"r²SCAN+rVV10": -0.5, "HSE06+D3(BJ)": -1.6, "rev-vdW-DF2": -1.4, "RPBE+D3(0)": -2.4}, "spread_in_decades": 1.9}}, "well_before_the_top": {"height_A": 4.55, "tilt_degrees": 14, "own_bonds_A": ["N–N 1.099"], "closest_contacts_A": ["N to O 3.21", "N to O 3.21", "N to O 3.22", "N to O 3.25", "N to O 3.25", "N to O 3.25"], "bader_charge_e": 0.0, "largest_move_of_a_sheet_atom_A": 0.04, "cell_moment_muB": 0, "gap_between_the_cells_levels_at_Γ_eV": {"r²SCAN+rVV10": 6.1, "HSE06+D3(BJ)": 7.35}}, "well_within_the_opening": {"height_A": -0.01, "tilt_degrees": 0, "own_bonds_A": ["N–N 1.099"], "closest_contacts_A": ["N to O 3.07", "N to O 3.07", "N to O 3.07", "N to O 3.08", "N to O 3.08", "N to O 3.08", "N to Si 3.22", "N to Si 3.23", "N to Si 3.23", "N to Si 3.23", "N to Si 3.23", "N to Si 3.23"], "bader_charge_e": -0.04, "widening_A": {"O": 0.02, "Si": 0.01}, "largest_move_of_a_sheet_atom_A": 0.03, "cell_moment_muB": 0, "gap_between_the_cells_levels_at_Γ_eV": {"r²SCAN+rVV10": 5.16, "HSE06+D3(BJ)": 6.78}}, "top_of_the_path": {"height_A": -1.99, "tilt_degrees": 0, "own_bonds_A": ["N–N 1.099"], "closest_contacts_A": ["N to O 2.72", "N to O 2.72", "N to O 2.72", "N to O 2.72", "N to O 2.72", "N to O 2.72", "N to Si 3.07", "N to Si 3.07", "N to Si 3.07", "N to Si 3.07", "N to Si 3.07", "N to Si 3.07"], "bader_charge_e": -0.02, "widening_A": {"O": 0.06, "Si": 0.02}, "largest_move_of_a_sheet_atom_A": 0.08, "cell_moment_muB": 0, "gap_between_the_cells_levels_at_Γ_eV": {"r²SCAN+rVV10": 5.66, "HSE06+D3(BJ)": 7.3}, "energy_of_deforming_the_sheet_alone_eV": 0.08}, "path": {"about": "In r²SCAN+rVV10 on the quicker settings, with the smearing's entropy. Here energies count from the first image, in which the gas is already near the sheet, at about -0.07 eV from the free gas. The images include the saddles that were climbed. The others are only roughly relaxed, on springs, and can lie a few per cent over those. Of two humps that mirror each other only one was climbed. ", "images_height_A": [5.48, 4.95, 4.43, 3.94, 3.42, 2.88, 2.36, 1.84, 1.31, 0.79, 0.27, -0.25, -0.77, -1.29, -1.99, -2.34, -2.86, -3.38, -3.91, -4.43, -4.95, -5.48], "images_eV": [0.0, -0.03, -0.04, 0.01, 0.18, 0.44, 0.69, 0.74, 0.55, 0.26, 0.09, 0.09, 0.26, 0.54, 0.75, 0.7, 0.46, 0.19, 0.02, -0.04, -0.03, 0.0], "images_tilt_degrees": [17, 17, 15, 2, 3, 0, 0, 0, 0, 1, 0, 1, 0, 0, 0, 0, 0, 2, 2, 1, 1, 2], "saddles": [{"height_A": -1.99, "eV": 0.75}]}, "structures": {"about": "Cartesian positions in Å, from r²SCAN+rVV10, of the guest and then of 24 of the sheet's atoms about its way.", "cell": [[13.154, 4.557, 0.0], [-10.523, 9.113, 0.0], [0.0, 0.0, 18.0]], "empty": ["Si 0.00 3.04 1.61", "Si 0.00 3.04 -1.61", "Si 2.63 1.52 1.61", "Si 2.63 1.52 -1.61", "O 1.33 2.30 2.15", "O 1.30 2.26 -2.15", "O 2.61 0.00 2.15", "O 2.65 0.00 -2.15", "O -1.30 2.26 2.15", "O -1.33 2.30 -2.15", "Si -2.63 -1.52 1.61", "O -2.63 -1.52 0.00", "O -1.30 -2.26 2.15", "O -1.33 -2.30 -2.15", "Si -2.63 1.52 1.61", "O -2.63 1.52 0.00", "Si -2.63 1.52 -1.61", "O -2.65 0.00 2.15", "O -2.61 0.00 -2.15", "Si 2.63 -1.52 1.61", "O 2.63 -1.52 0.00", "Si 2.63 -1.52 -1.61", "O 1.33 -2.30 2.15", "O 1.30 -2.26 -2.15"], "well_before_the_top": ["N -0.29 -0.03 5.08", "N -0.03 0.00 4.02", "Si 0.00 3.04 1.61", "Si 0.00 3.04 -1.61", "Si 2.63 1.52 1.61", "Si 2.63 1.52 -1.61", "O 1.32 2.29 2.15", "O 1.28 2.22 -2.15", "O 2.63 0.00 2.15", "O 2.69 0.00 -2.15", "O -1.31 2.27 2.15", "O -1.35 2.33 -2.15", "Si -2.63 -1.52 1.61", "O -2.63 -1.52 0.00", "O -1.31 -2.27 2.15", "O -1.35 -2.33 -2.15", "Si -2.63 1.52 1.61", "O -2.63 1.52 0.00", "Si -2.63 1.52 -1.61", "O -2.64 0.00 2.15", "O -2.57 0.00 -2.15", "Si 2.63 -1.52 1.61", "O 2.63 -1.52 0.00", "Si 2.63 -1.52 -1.61", "O 1.32 -2.29 2.15", "O 1.28 -2.22 -2.15"], "well_within_the_opening": ["N 0.00 0.00 0.54", "N 0.00 0.00 -0.55", "Si 0.00 3.05 1.61", "Si 0.00 3.05 -1.61", "Si 2.64 1.53 1.61", "Si 2.64 1.53 -1.61", "O 1.32 2.29 2.14", "O 1.31 2.28 -2.14", "O 2.64 0.00 2.14", "O 2.64 0.00 -2.14", "O -1.32 2.28 2.14", "O -1.32 2.29 -2.14", "Si -2.64 -1.53 1.61", "O -2.66 -1.54 0.00", "O -1.32 -2.29 2.14", "O -1.32 -2.29 -2.14", "Si -2.64 1.52 1.61", "O -2.66 1.53 0.00", "Si -2.64 1.52 -1.61", "O -2.64 0.00 2.14", "O -2.63 0.00 -2.14", "Si 2.64 -1.52 1.61", "O 2.66 -1.53 0.00", "Si 2.64 -1.52 -1.61", "O 1.32 -2.28 2.14", "O 1.32 -2.28 -2.14"], "top_of_the_path": ["N 0.00 0.00 -1.44", "N 0.00 0.00 -2.54", "Si 0.00 3.04 1.61", "Si -0.01 3.06 -1.62", "Si 2.63 1.52 1.61", "Si 2.65 1.54 -1.62", "O 1.29 2.24 2.14", "O 1.34 2.33 -2.14", "O 2.67 0.00 2.14", "O 2.69 0.01 -2.14", "O -1.34 2.31 2.14", "O -1.35 2.33 -2.14", "Si -2.63 -1.52 1.61", "O -2.64 -1.53 0.00", "O -1.33 -2.32 2.14", "O -1.34 -2.34 -2.14", "Si -2.63 1.52 1.61", "O -2.64 1.52 0.00", "Si -2.66 1.52 -1.62", "O -2.59 0.00 2.14", "O -2.69 -0.01 -2.14", "Si 2.63 -1.52 1.61", "O 2.64 -1.52 0.00", "Si 2.66 -1.52 -1.62", "O 1.30 -2.24 2.14", "O 1.35 -2.33 -2.14"]}, "run_times": ["r²SCAN+rVV10 relaxations of the perfect sheet's unit in VASP, at eight lattice constants (12 atoms): 2,775 s on 8 vCPUs (AMD EPYC).", "r²SCAN+rVV10 relaxation in VASP, with any trials of other spin states, 5 runs (84 to 86 atoms): 549 to 2,577 s each on 16 vCPUs (AMD EPYC).", "r²SCAN+rVV10 relaxation in VASP, with any trials of other spin states (2 atoms): 235 s on 8 vCPUs (AMD EPYC).", "a search for resting places and paths, by the learned potential PET-MAD-S 1.6 (86 atoms): 715 s on 8 vCPUs (AMD EPYC).", "r²SCAN+rVV10 relaxation of one image across its path, in VASP, 22 runs (86 atoms): 224 to 516 s each on 16 vCPUs (AMD EPYC, Intel Xeon).", "r²SCAN+rVV10 search for a saddle in VASP, with the guest's vibrations and any trials of other spin states there (86 atoms): 1,971 s on 16 vCPUs (Intel Xeon).", "single points in VASP, with any trials of other spin states, by r²SCAN+rVV10, rev-vdW-DF2, RPBE+D3(0), 4 runs (84 to 86 atoms): 644 to 934 s each on 16 vCPUs (AMD EPYC, Intel Xeon).", "single points in VASP, with any trials of other spin states, by r²SCAN+rVV10, HSE06+D3(BJ), 4 runs (84 to 86 atoms): 429 to 615 s each on 32 vCPUs (AMD EPYC, Intel Xeon).", "single points in VASP, with any trials of other spin states, by r²SCAN+rVV10 (84 atoms): 264 s on 16 vCPUs (Intel Xeon).", "the guest's vibrations by finite differences, in r²SCAN+rVV10, in VASP (2 atoms): 489 s on 8 vCPUs (AMD EPYC).", "single points in VASP, with any trials of other spin states, by r²SCAN+rVV10, rev-vdW-DF2, RPBE+D3(0) (2 atoms): 280 s on 8 vCPUs (AMD EPYC).", "single points in VASP, with any trials of other spin states, by r²SCAN+rVV10, HSE06+D3(BJ) (2 atoms): 228 s on 8 vCPUs (AMD EPYC).", "single points in VASP, with any trials of other spin states, by r²SCAN+rVV10 (2 atoms): 56 s on 8 vCPUs (AMD EPYC)."]}